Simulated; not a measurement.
{"formula": "TiTa3O6", "space_group": "R-3", "property": "surface energy and band edges", "of": {"face": "(2 1 -3 4)", "termination": "TiTa3O6, with TiTa3O6 at 0.25 Å beneath it as cut"}, "method": {"name": "r²SCAN+U (U = 1.4 eV on Ti) on a slab, with HSE06 for the band edges that are marked so", "program": "dft", "known_error": "In our tests on ten faces, ionisation energies were on average 0.4 eV off in HSE06 and 0.8 in r²SCAN, and up to 1.1 and 1.7 too low (MgO), and seven faces' affinities 0.3 and 0.4 eV off on average, and up to 0.9 and 1.2; the surface energy is untested. No slab in those tests had a U."}, "notes": ["The band edges given are the crystal's own.", "The surface stress is rough: in our test on one face of a metal, it went from 0.8 to 1.9 N/m with the mesh and the thickness.", "With a U, the d or f electrons at a face may have several states, and no other was sought.", "The slab is bare and stoichiometric. A learned potential (PET-OMat) chose its cut and starting positions, from which r²SCAN+U relaxed it, with its middle held. A reconstruction may have been missed.", "The values leave out spin–orbit coupling.", "The remaining notes are on the crystal's structure and ground state.", "In our tests on oxides, the gap in r²SCAN with a U missed measured ones by 0.5 eV on average, and was about as often too wide as too narrow."], "caution": "Some of these results are doubtful; see the notes after them.", "structure": {"cell": {"a": 7.911, "c": 14.429}, "sites": [["Ti", "6c", 0, 0, 0.2255], ["Ta", "18f", 0.0223, 0.2162, 0.4226], ["O", "18f", 0.0271, 0.2079, 0.6737], ["O", "18f", 0.0752, 0.2376, 0.1657]], "relaxed_in": "r²SCAN+U (U = 1.4 eV on Ti)", "starting_structure": "a guess, made by putting other elements into another crystal's structure, and relaxing or resizing it with learned potentials", "slab": {"atoms": 160, "thickness_A": 16.8, "surface_cell": {"a": 6.63, "b": 18.89, "gamma": 81.5}}}, "values": {"surface_energy_J_per_m2": 1.51, "ionisation_energy_eV": 3.8, "electron_affinity_eV": 3.06, "ionisation_energy_hse06_eV": 4.02, "electron_affinity_hse06_eV": 2.75, "work_function_eV": 3.1, "gap_at_face_eV": 0.0, "tensile_surface_stress_averaged_over_directions_N_per_m": 1.4, "outer_atoms_move_out_from_slab_middle_A": {"O": {"least": -0.04, "greatest": 0.42}, "Ta": {"least": -0.39, "greatest": -0.03}, "Ti": -0.25}}, "ground_state": {"method": "r²SCAN+U", "program": "dft", "energy_above_hull_meV_per_atom": 10, "magnetic_order": "none"}, "notes_on_the_results": {"notes": ["The face has states of its own at the Fermi level. Moments or a larger reconstruction could open a gap and lower the energy.", "HSE06 was run on a mesh that is coarse for a slab with no gap, so its band edges are less sure.", "The cut breaks 8.1 Ta–O (2.04 to 2.21 Å), 6.5 Ta–Ta (2.76 to 2.82 Å) and 3.2 Ti–O (1.87 to 2.12 Å) bonds per nm², for the two new faces together.", "Another cut of this face gives 1.36 J/m²."]}, "run_times": {"this_property": ["The learned potential PET-OMat, first guess at the structure, which DFT may not use (20 atoms): 8 s on 4 vCPUs (AMD EPYC).", "The learned potential PET-OMat, screening and relaxations of candidate slabs, 4 runs: from 2.2 min (at most 128 atoms, 1 face) to 7.7 min (at most 128 atoms, 14 faces) on 16 vCPUs (AMD EPYC), summing to 16 min.", "r²SCAN+U relaxation in a fixed cell, 9 runs (cell with vacuum): from 44 s (60 atoms, 16 k-points, 4 steps) to 7.9 min (160 atoms, 12 k-points, 7 steps) on 16 vCPUs (AMD EPYC), summing to 29 min.", "r²SCAN+U single point, 14 runs: from 13 s (40 atoms, 9 k-points, cell with vacuum) to 5.8 min (160 atoms, 27 k-points, cell with vacuum) on 16 vCPUs (AMD EPYC), summing to 19 min.", "r²SCAN+U single point, 2 runs (20 atoms): 40 s (135 k-points) and 44 s (150 k-points) on 4 vCPUs (AMD EPYC).", "r²SCAN+U single point with band energies, 3 runs (cell with vacuum): from 63 s (60 atoms, 25 k-points, bands at 20 k-points) to 4.2 min (160 atoms, 10 k-points, bands at 11 k-points) on 16 vCPUs (AMD EPYC), summing to 7.0 min.", "r²SCAN+U single point with band energies, 2 runs (20 atoms, bands at 1 k-point): 10 s (4×4×4 k-mesh) and 12 s (80 k-points) on 4 vCPUs (AMD EPYC).", "HSE06 single point (20 atoms, 4×4×4 k-mesh): 24 s on 16 vCPUs (AMD EPYC).", "HSE06 single point, 4 runs (cell with vacuum): from 65 s (40 atoms, 9 k-points) to 18 min (100 atoms, 8 k-points) on 16 vCPUs (AMD EPYC), summing to 27 min.", "Together these used 26 vCPU-hours.", "These runs were for 4 cuts of its faces together."]}}